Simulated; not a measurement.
{"formula": "Gd3AlVS7", "space_group": "P6_3", "property": "lattice thermal conductivity", "of": {"temperature_K": 600}, "method": {"name": "the phonons' Boltzmann equation with three-phonon, four-phonon and isotope scattering but none by spins, and wave-like tunnelling between branches, on forces from r²SCAN", "program": "The DFT code, phono3py 4.13 and FourPhonon 1.3, with our own scripts for the force constants", "known_error": "In our test of r²SCAN near 300 K on 44 crystals that are bonded in three dimensions, it lay typically 13% above single crystals' measured values and 50% above polycrystals', and one in ten was off by a factor of 2. None of those was a metal or a magnet, or held hydrogen."}, "notes": ["The crystal is taken as perfectly ordered, and any mixing of its elements on one kind of site, as in a solid solution, would usually lower the conductivity, and greatly if their masses differ widely.", "The conductivity is a mean over directions, for the perfect lattice as it is at 0 K, whether or not that survives to this temperature.", "The force constants were fitted to the forces in 58 randomly displaced supercells, with Born charges found by perturbation theory with PBEsol+U, on the crystal as relaxed in that, with a U of 2.4 eV on V.", "The strongest bonds set the cubic forces' share, which says little of a loosely held atom.", "The carriers' medians are weighted by the heat that each mode carries, and that of the free path needn't be the product of the other two. These medians follow whichever modes still carry the heat, so more scattering can raise them.", "Branches are counted from the lowest at each wavevector.", "The phonons' mesh has 225 wavevectors, and a listed mode's share of the heat is that of all its equivalent wavevectors together. The modes nearest Γ also stand for the longer waves that the mesh misses, so their shares, and those of the lowest frequencies, depend on the mesh.", "Tunnelling between branches is in the conductivity, and is left out of the shares of the heat and of the medians.", "An element's sites are numbered in the order in which the structure lists them.", "The heat capacity and the diffusivity too are the vibrations' alone.", "Wavevectors q are in the reciprocal axes of the conventional cell.", "The remaining notes are on the crystal's structure and ground state.", "r²SCAN can choose the wrong magnetic order, or give one to a crystal that really has none."], "caution": "The crystal's structure or ground state is in some doubt; see the notes after the results.", "structure": {"cell": {"a": 9.707, "c": 6.17}, "sites": [["Gd", "6c", 0.1535, 0.3782, 0], ["Al", "2b", "1/3", "2/3", 0.4246], ["V", "2a", 0, 0, 0.3363], ["S", "2b", "1/3", "2/3", 0.786], ["S", "6c", 0.1006, 0.2347, 0.5891], ["S", "6c", 0.0925, 0.5707, 0.273]], "relaxed_in": "r²SCAN", "starting_structure": "a calculated one from the Materials Project"}, "values": {"conductivity_W_per_m_K": 1.1, "conductivity_by_axis_W_per_m_K": {"a": 0.87, "b": 0.87, "c": 1.5}, "isotopically_pure_conductivity_W_per_m_K": 1.1, "conductivity_in_100_nm_grains_W_per_m_K": 0.89, "conductivity_by_axis_within_one_100_nm_grain_W_per_m_K": {"a": 0.73, "b": 0.73, "c": 1.2}, "frequency_below_which_heat_is_carried_in_100_nm_grains_cm-1": {"50%": 41, "90%": 143}, "percent_of_heat_by_the_lowest_three_branches_in_100_nm_grains": 68, "lattice_thermal_diffusivity_mm2_per_s": 0.56, "isochoric_heat_capacity_MJ_per_m3_K": 1.92, "heat_carriers": {"median_free_path_nm": 18, "median_speed_km_per_s": 2.3, "median_lifetime_ps": 7.1, "percent_of_heat_capacity_that_carries_half_the_heat": 0.49}, "frequency_below_which_heat_is_carried_cm-1": {"50%": 36, "90%": 120}, "percent_of_heat_by_frequency_cm-1": {"0 to 40": 56, "40 to 60": 20, "60 to 80": 7, "80 to 100": 4, "100 to 120": 3, "120 to 140": 2, "140 to 160": 2, "160 to 180": 3, "over 180": 4}, "percent_of_heat_by_branch": {"1": 27, "2": 25, "3": 22, "4": 4, "5": 1, "6": 1, "7 to 72": 20}, "modes_that_carry_the_most_heat": [{"branch": 3, "at": "q = (0, 0, 1/9)", "equivalent_wavevectors": 2, "frequency_cm-1": 28, "speed_km_per_s": 4.5, "lifetime_ps": 34, "percent_of_heat": 8.9}, {"branch": 1, "at": "q = (1/5, 0, 1/9)", "equivalent_wavevectors": 12, "frequency_cm-1": 24, "speed_km_per_s": 2.3, "lifetime_ps": 15, "percent_of_heat": 6.7}, {"branch": 3, "at": "q = (1/5, 0, 0)", "equivalent_wavevectors": 6, "frequency_cm-1": 35, "speed_km_per_s": 3.7, "lifetime_ps": 9.2, "percent_of_heat": 6.4}, {"branch": 2, "at": "q = (1/5, 0, 0)", "equivalent_wavevectors": 6, "frequency_cm-1": 23, "speed_km_per_s": 2.8, "lifetime_ps": 15, "percent_of_heat": 6.0}, {"branch": 2, "at": "q = (1/5, 0, 1/9)", "equivalent_wavevectors": 12, "frequency_cm-1": 27, "speed_km_per_s": 2.5, "lifetime_ps": 10, "percent_of_heat": 5.2}, {"branch": 1, "at": "q = (1/5, 0, 0)", "equivalent_wavevectors": 6, "frequency_cm-1": 21, "speed_km_per_s": 2.5, "lifetime_ps": 16, "percent_of_heat": 5.2}, {"branch": 3, "at": "q = (1/5, 0, 1/9)", "equivalent_wavevectors": 12, "frequency_cm-1": 45, "speed_km_per_s": 3.3, "lifetime_ps": 5.8, "percent_of_heat": 5.2}, {"branch": 1, "at": "q = (1/5, 0, 2/9)", "equivalent_wavevectors": 12, "frequency_cm-1": 35, "speed_km_per_s": 2.4, "lifetime_ps": 9.8, "percent_of_heat": 3.5}], "heat_capacity_weighted_anharmonic_linewidth_percent_of_frequency": 3.5, "cubic_forces_at_classical_thermal_displacements_percent_of_harmonic": 24, "four_phonon_percent_of_heat_carrying_phonons_scattering": 9, "tunnelling_percent_of_conductivity": 22}, "ground_state": {"method": "r²SCAN", "program": "dft", "energy_above_hull_meV_per_atom": 0, "magnetic_order": "antiferromagnetic", "kind_of_order_is_decided_in_this_method": false}, "notes_on_the_results": {"notes": ["The forces are those of the antiferromagnetic state that was calculated, at 0 K. Its spins then have less symmetry than the crystal, so the fit averages the force constants over their domains, and misses the harmonic forces by 0.6%. Heat that the spins carry is left out, and so is their scattering of phonons. That scattering would lower the lattice's part, above all where the spins are disordered. In our test at 300 K, MnF₂, MnO and MnTe, and NiO and Fe₂O₃ with a U, came out at 0.7 to 1.4 times their measured conductivities, but Cr₂O₃ at 3.4 times.", "The conductivity would be 8% higher without four-phonon scattering, and unchanged in the relaxation-time approximation.", "Our own correction for the longest sound waves, which phono3py's mesh samples poorly, gives 14% of the conductivity.", "The grains' walls are taken to scatter every phonon. The conductivity in grains includes 0.24 W/(m K) of tunnelling, which was calculated again with the walls' scattering added to the modes' widths. The values by axis within one grain include tunnelling.", "Tunnelling isn't calculated again for the mean values without four-phonon scattering and with one isotope of each element, but is held at 0.24 W/(m K).", "By the fitted force constants, the lowest optical mode at Γ is 48 cm⁻¹, moving the atoms mostly perpendicular to c, with 89% of its kinetic energy on Gd and 11% on S; and the lowest mode of the waves that double the cell, at M, is 42 cm⁻¹, moving the atoms mostly perpendicular to c, with 80% of its kinetic energy on Gd and 18% on S (10% on S3). A mode can be low because its atoms are heavy, so these shares needn't show which atom is held most loosely.", "A separate calculation of its harmonic spectrum, by frozen waves, found no imaginary mode at its own wavevectors.", "The remaining notes are on the crystal's structure and ground state.", "The magnetic order is undecided, since the lowest states are too close to rank with confidence.", "Without a U, the gap in r²SCAN of a compound with moments on an open d shell can be several times too narrow."]}, "run_times": {"this_property": ["Drawing of randomly displaced supercells: 2 s on 4 vCPUs (AMD EPYC).", "r²SCAN single point, 62 runs (spin-polarised): from 30 s (72 atoms, 3 k-points) to 4.5 min (120 atoms, 12 k-points) on 16 vCPUs (AMD EPYC), summing to 63 min.", "PBEsol+U single point, 2 runs (24 atoms, spin-polarised): 22 s (24 k-points) and 44 s (80 k-points) on 16 vCPUs (AMD EPYC).", "PBEsol+U relaxation (24 atoms, 45 k-points, spin-polarised, 6 steps): 72 s on 16 vCPUs (AMD EPYC).", "PBEsol+U single point with band energies, 3 runs (24 atoms, 80 k-points, spin-polarised): from 63 s (bands at 30 k-points) to 1.8 min (bands at 108 k-points) on 16 vCPUs (AMD EPYC), summing to 4.2 min.", "PBEsol+U DFPT permittivity and Born charges with their ground state (24 atoms, 48 k-points, further k-points of its own for the field's response, spin-polarised): 3.1 min on 16 vCPUs (AMD EPYC).", "phono3py and FourPhonon, phonon Boltzmann transport with three-phonon scattering and randomly sampled four-phonon processes, after a fit of force constants to given forces (24 atoms, 225 three-phonon q-points): 5.7 min on 16 vCPUs (AMD EPYC).", "Together these used 21 vCPU-hours."]}}